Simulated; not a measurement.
{"formula": "Rb3MnSc2Se6", "space_group": "C2/m", "property": "orbital make-up of the electronic states", "method": {"name": "r²SCAN+rVV10, with Löwdin's projections of the states", "program": "our DFT code", "known_error": "In our tests on 61 crystals, our DFT code and VASP agreed within 0.05 eV on a centre and 1 point on a share nine times in ten, but another choice of orbitals often changes a share by 10 to 60% of itself, and typically moves a centre by 0.1 eV, or by 0.3 for an early metal's d and 0.7 for a metal's p."}, "notes": ["Our DFT code projects the states on free atoms' orbitals, made orthogonal by Löwdin's method, and our own script averages over energy, so counts and shares are approximate.", "A shell's centre is the mean energy of the middle 80% of its filled states, over all its element's atoms, and its marks are the means around their 10% and 90% points. Its count includes its share of the bonds, so a formally empty shell has one too.", "Energies are from the valence-band top, and states are counted down to −12 eV, or −17 for Rb 4p, Sc 3d and Se 4p. A shell may have gaps between its marks, so its centre is a mean and needn't be a level. Weight in a distant band can pull a mark far out, and the centre too.", "The shares of the highest filled and the lowest empty state are means over any states that are degenerate with them. Those within 0.3 eV can differ, since a flatter band nearby can outweigh that state.", "The rest of the states lies in shells that aren't named, such as most elements' outer s, or in no orbital, as between the atoms. Most metals' empty p shells aren't projected on, so their neighbours' counts and shares take in part of that weight.", "The d shell of Sc is wide enough to take in part of the neighbours' states, so its weight in the filled states can be too high.", "These states are calculated without spin–orbit coupling, which would split Rb 4p and Se 4p.", "The remaining notes are on the crystal's structure and ground state.", "Without a U, the gap in r²SCAN+rVV10 of a compound with moments on an open d shell can be several times too narrow.", "r²SCAN+rVV10 can choose the wrong magnetic order, or give one to a crystal that really has none."], "caution": "The crystal's structure or ground state is in some doubt; see the notes after the results.", "structure": {"cell": {"a": 6.993, "b": 11.689, "c": 8.184, "beta": 107.3}, "sites": [["Rb", "2a", 0, 0, 0], ["Rb", "4g", 0, 0.3277, 0], ["Mn", "2d", 0, 0.5, 0.5], ["Sc", "4h", 0, 0.1626, 0.5], ["Se", "4i", 0.2264, 0, 0.6965], ["Se", "8j", 0.2168, 0.3403, 0.6793]], "relaxed_in": "r²SCAN+rVV10", "starting_structure": "a calculated one from the Alexandria database"}, "values": {"filled_shells": {"Rb 4p": {"electrons_per_atom": 6.0, "centre_eV": -11.25, "lower_mark_eV": -11.9, "upper_mark_eV": -10.9}, "Mn 3d": {"electrons_per_atom": 5.3, "centre_eV": -3.15, "lower_mark_eV": -4.0, "upper_mark_eV": -1.5}, "Sc 3d": {"electrons_per_atom": 1.6, "centre_eV": null, "lower_mark_eV": null, "upper_mark_eV": -1.2}, "Se 4p": {"electrons_per_atom": 5.0, "centre_eV": -2.14, "lower_mark_eV": -3.7, "upper_mark_eV": -0.8}}, "shares_within_0.3_eV_of_the_valence_band_top_percent": {"Se 4p": 74, "Mn 3d": 17, "Sc 3d": 5, "the rest": 4}, "shares_within_0.3_eV_of_the_conduction_band_bottom_percent": {"Se 4p": 62, "Mn 3d": 26, "Sc 3d": 6, "the rest": 6}, "shares_of_the_highest_filled_state_percent": {"Se 4p": 77, "Mn 3d": 16, "Sc 3d": 3, "the rest": 4}, "shares_of_the_lowest_empty_state_percent": {"Se 4p": 60, "Mn 3d": 27, "Sc 3d": 7, "the rest": 7}}, "ground_state": {"method": "r²SCAN+rVV10", "program": "our DFT code", "energy_above_hull_meV_per_atom": 53, "magnetic_order": "antiferromagnetic", "kind_of_order_is_decided_in_this_method": false}, "notes_on_the_results": {"notes": ["Part of Sc 3d lies far down, among the s bands, which pull its lower mark down to −8.3 eV, and can pull its centre too, which comes out at −2.35 eV, so neither is given as a value.", "The highest energy at which Rb 4p holds most of the states is −10.71 eV, and the next band begins 6.30 eV above that.", "The remaining notes are on the crystal's structure and ground state.", "The magnetic order is undecided, since the lowest states are too close to rank with confidence.", "The gap depends on the order: in r²SCAN+rVV10 and on the same k-points, another state, with a net moment of 4.0 μB per formula unit, has a gap that is 0.08 eV narrower."]}, "run_times": {"this_property": ["Our DFT code, r²SCAN+rVV10 single point with density of states (24 atoms, 75 k-points, 400-point k-mesh for the density of states, spin-polarised): 8.3 min on 16 vCPUs (Intel Xeon)."]}}